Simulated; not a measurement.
{"material": "amorphous Be₂P₂O₇ on 4H-SiC", "family": "amorphous insulators on GaN and silicon carbide", "design": {"channel": "4H-SiC", "host": "P", "guest": "Be", "share": 0.5, "nitrogen": 0}, "what": "one cell of amorphous Be₂P₂O₇", "formula": "Be22O77P22", "method": "Quenched from the melt with the learned potential PET-MAD, which also gave the vibrations, and relaxed with its cell in r²SCAN (our DFT code). The gap with vibrations is from one snapshot, so its difference from the gap at rest is noisy. A gap is at Γ. It passes over one filled level for every 20 anions, and up to as many empty ones that are spread over fewer than ten atoms. The optical permittivity is from r²SCAN in VASP.", "check_against_measurements": {"summary": "Barriers for holes were compared with 18 photoemission values from three groups, mostly of simple oxides on GaN. A change of insulator within one group's values was 0.63 eV off, against 1.03 eV for predicting no change, but among the metal oxides alone it was hardly better than predicting no change. Barriers for electrons failed the same check (1.6 eV off, no better than no change), and oxynitrides, the interface's own dipole and the other properties are unchecked.", "properties": {"barrier for holes": {"bar": "missed, with an error in a change of 0.63 eV, where 0.5 was allowed and predicting no change gives 1.03", "least_change_taken_as_resolved": "0.65 eV"}}, "failed": {"barrier for electrons": "an error in a change of 1.63 eV, against a bar of 0.50 and 1.60 for predicting no change"}}, "known_limit": "Against 12 measured cases on GaN and SiC, ten of this method's conduction edges were within about 0.8 eV, as often high as low. MgO's was about 3 eV too low, and that of an oxide of Al and Ti 1.5 eV too high. So a change in the barrier for electrons between insulators was no better than predicting none.", "caveats": ["By our own rule, a cell is partly crystallised if its cations' strongest Bragg peak is over half a perfect crystal's. Glassy ones have 0.15 to 0.4 of it, and some lie between.", "The hybrid's gaps of these glasses can miss those of real films by about 2 eV either way. Silica's is 9.9 eV against a measured 8.9 (Afanas'ev and Stesmans, 2000), and MgO's barriers on GaN are 2.3 eV for holes and 0.1 for electrons, against a measured 1.2 and 2.8 (Supardan and colleagues, 2019)."], "quench_ps": 14.7, "partly_crystallised": false, "density_g_cm3": 2.18, "optical_permittivity_zz": 2.141, "gap_ev": {"r2scan": 6.003, "hse06": 7.15, "dielectric_dependent_pbe0": 10.151, "dielectric_dependent_pbe0_with_vibrations": 9.789}, "cations": {"Be": {"anions_around": 3.409, "median_bond_angstrom": 1.565}, "P": {"anions_around": 4.0, "median_bond_angstrom": 1.517}}, "largest_force_left_ev_angstrom": 0.04, "structure_from_learned_potential": {"lattice_angstrom": [[11.82, 0.0, 0.0], [0.0, 11.82, 0.0], [0.0, 0.0, 11.82]], "sites_fractional": [["O", 0.1534, 0.9085, 0.4038], ["O", 0.8589, 0.3744, 0.7937], ["O", 0.6829, 0.0374, 0.7546], ["P", 0.3202, 0.4672, 0.7318], ["P", 0.1887, 0.9257, 0.8012], ["P", 0.8418, 0.197, 0.438], ["Be", 0.9634, 0.884, 0.5805], ["O", 0.6717, 0.0743, 0.9684], ["O", 0.2306, 0.7648, 0.2462], ["O", 0.064, 0.9227, 0.8534], ["P", 0.2415, 0.8166, 0.1315], ["Be", 0.1749, 0.3661, 0.8877], ["O", 0.4409, 0.7436, 0.7451], ["P", 0.4888, 0.5702, 0.0833], ["O", 0.4673, 0.1678, 0.3282], ["O", 0.9576, 0.4209, 0.9726], ["Be", 0.3147, 0.7123, 0.7587], ["O", 0.0723, 0.3544, 0.8077], ["Be", 0.1542, 0.7937, 0.3468], ["O", 0.0223, 0.6566, 0.9279], ["O", 0.7878, 0.3885, 0.26], ["Be", 0.698, 0.3498, 0.3509], ["Be", 0.1505, 0.3242, 0.6244], ["O", 0.4681, 0.9681, 0.2247], ["Be", 0.7948, 0.9626, 0.4324], ["O", 0.1046, 0.5432, 0.091], ["Be", 0.5248, 0.0841, 0.2462], ["O", 0.2798, 0.5884, 0.7429], ["O", 0.2373, 0.3358, 0.2053], ["O", 0.7262, 0.4396, 0.9476], ["O", 0.9525, 0.9474, 0.4673], ["O", 0.8728, 0.8894, 0.1239], ["Be", 0.5984, 0.7629, 0.9852], ["O", 0.867, 0.9941, 0.8814], ["O", 0.1907, 0.7307, 0.0401], ["O", 0.2499, 0.404, 0.6454], ["O", 0.8953, 0.7939, 0.8142], ["Be", 0.1445, 0.0505, 0.0831], ["O", 0.1943, 0.9898, 0.6904], ["O", 0.1541, 0.3377, 0.0152], ["O", 0.9988, 0.7596, 0.5768], ["O", 0.5622, 0.6415, 0.0034], ["Be", 0.2607, 0.3881, 0.3194], ["P", 0.482, 0.1835, 0.6237], ["P", 0.7666, 0.4698, 0.8199], ["P", 0.0648, 0.4577, 0.447], ["O", 0.1891, 0.9303, 0.1179], ["P", 0.6174, 0.3842, 0.997], ["O", 0.5812, 0.876, 0.6609], ["O", 0.8198, 0.583, 0.8234], ["O", 0.0348, 0.5638, 0.5199], ["O", 0.0636, 0.7089, 0.3764], ["P", 0.0759, 0.6568, 0.0423], ["O", 0.1407, 0.1961, 0.631], ["P", 0.5161, 0.8423, 0.7752], ["Be", 0.9588, 0.9823, 0.1561], ["P", 0.2479, 0.2771, 0.0926], ["O", 0.017, 0.0584, 0.0653], ["O", 0.4456, 0.4564, 0.7131], ["O", 0.7941, 0.0912, 0.3875], ["O", 0.653, 0.2697, 0.0438], ["O", 0.4641, 0.6076, 0.198], ["O", 0.2262, 0.8041, 0.7875], ["P", 0.4728, 0.2825, 0.3853], ["Be", 0.0481, 0.4223, 0.0719], ["O", 0.9565, 0.4511, 0.3683], ["O", 0.252, 0.9904, 0.8942], ["O", 0.4976, 0.2602, 0.5167], ["O", 0.0006, 0.725, 0.1278], ["O", 0.8649, 0.6686, 0.4357], ["O", 0.8128, 0.7038, 0.2198], ["P", 0.0535, 0.9901, 0.393], ["O", 0.8242, 0.1536, 0.0906], ["O", 0.6324, 0.1144, 0.177], ["O", 0.3634, 0.3472, 0.3862], ["P", 0.4685, 0.9157, 0.1079], ["Be", 0.8884, 0.686, 0.893], ["O", 0.362, 0.1449, 0.6391], ["O", 0.6056, 0.8133, 0.8621], ["Be", 0.3812, 0.9892, 0.9067], ["O", 0.5266, 0.3747, 0.9056], ["O", 0.7526, 0.289, 0.453], ["O", 0.7622, 0.8625, 0.3677], ["O", 0.9886, 0.3646, 0.1779], ["O", 0.7379, 0.972, 0.559], ["Be", 0.3891, 0.402, 0.9561], ["Be", 0.546, 0.381, 0.7575], ["O", 0.9254, 0.2453, 0.3368], ["P", 0.9607, 0.3388, 0.8752], ["Be", 0.7411, 0.0277, 0.8688], ["Be", 0.0477, 0.1707, 0.5402], ["Be", 0.2332, 0.1096, 0.6508], ["O", 0.3925, 0.5199, 0.0127], ["O", 0.9157, 0.1855, 0.5417], ["O", 0.8202, 0.7163, 0.0091], ["P", 0.8661, 0.7615, 0.1204], ["Be", 0.8024, 0.7499, 0.3443], ["O", 0.065, 0.3593, 0.5275], ["O", 0.5699, 0.3543, 0.3424], ["P", 0.6984, 0.1431, 0.0725], ["O", 0.5339, 0.2483, 0.7193], ["O", 0.1701, 0.4673, 0.3771], ["O", 0.2223, 0.1525, 0.0993], ["O", 0.4485, 0.948, 0.8045], ["O", 0.0929, 0.1042, 0.4373], ["Be", 0.9305, 0.1339, 0.0093], ["P", 0.9121, 0.3623, 0.2768], ["O", 0.0109, 0.9945, 0.2728], ["O", 0.2946, 0.4039, 0.8502], ["O", 0.9423, 0.9538, 0.686], ["P", 0.6481, 0.9911, 0.6421], ["O", 0.4352, 0.0052, 0.0217], ["O", 0.3599, 0.2968, 0.0331], ["P", 0.9847, 0.6836, 0.4744], ["P", 0.9368, 0.9129, 0.8071], ["O", 0.3698, 0.8198, 0.0977], ["O", 0.6682, 0.4447, 0.7447], ["O", 0.5745, 0.8518, 0.0793], ["O", 0.5553, 0.0753, 0.5914], ["O", 0.5764, 0.4536, 0.0971], ["O", 0.9432, 0.2166, 0.9069]]}, "structure_after_r2scan": {"lattice_angstrom": [[11.428, 0.085, 0.142], [0.085, 11.676, -0.16], [0.142, -0.16, 12.06]], "sites_fractional": [["O", 0.1387, 0.9195, 0.3696], ["O", 0.8786, 0.3811, 0.792], ["O", 0.6961, 0.0278, 0.752], ["P", 0.3266, 0.4589, 0.7493], ["P", 0.2018, 0.9285, 0.7941], ["P", 0.8238, 0.2143, 0.4472], ["Be", 0.9099, 0.9114, 0.5689], ["O", 0.666, 0.075, 0.9641], ["O", 0.2221, 0.7532, 0.2345], ["O", 0.0715, 0.9223, 0.8432], ["P", 0.2434, 0.8092, 0.1258], ["Be", 0.1855, 0.3556, 0.9058], ["O", 0.4616, 0.7251, 0.7577], ["P", 0.5078, 0.5732, 0.0829], ["O", 0.4669, 0.1513, 0.3339], ["O", 0.9566, 0.4064, 0.9814], ["Be", 0.329, 0.7039, 0.767], ["O", 0.0877, 0.3384, 0.8228], ["Be", 0.1381, 0.7964, 0.3289], ["O", 0.0135, 0.6558, 0.9233], ["O", 0.7766, 0.4037, 0.2707], ["Be", 0.6843, 0.3688, 0.3614], ["Be", 0.1456, 0.3282, 0.6366], ["O", 0.4727, 0.9529, 0.2201], ["Be", 0.7885, 0.9759, 0.418], ["O", 0.0927, 0.5476, 0.0877], ["Be", 0.5267, 0.0703, 0.2467], ["O", 0.2837, 0.5819, 0.7638], ["O", 0.2423, 0.3438, 0.2181], ["O", 0.7372, 0.4408, 0.9431], ["O", 0.9366, 0.9705, 0.4509], ["O", 0.8572, 0.9055, 0.121], ["Be", 0.645, 0.7511, 0.9833], ["O", 0.8736, 0.9975, 0.8847], ["O", 0.1855, 0.7307, 0.0311], ["O", 0.2553, 0.3943, 0.6656], ["O", 0.8964, 0.7995, 0.8026], ["Be", 0.1507, 0.049, 0.0879], ["O", 0.2032, 0.9911, 0.6865], ["O", 0.1587, 0.3357, 0.0312], ["O", 0.949, 0.7825, 0.5573], ["O", 0.5844, 0.633, 0.9972], ["Be", 0.2539, 0.3807, 0.3383], ["P", 0.4931, 0.1726, 0.6227], ["P", 0.7743, 0.47, 0.818], ["P", 0.0533, 0.4692, 0.4647], ["O", 0.1992, 0.9289, 0.1195], ["P", 0.6331, 0.3782, 0.9986], ["O", 0.5973, 0.8588, 0.6635], ["O", 0.8164, 0.5892, 0.8189], ["O", 0.0118, 0.5865, 0.5176], ["O", 0.0426, 0.719, 0.368], ["P", 0.0664, 0.6593, 0.0355], ["O", 0.1373, 0.1978, 0.6235], ["P", 0.5373, 0.8268, 0.7818], ["Be", 0.937, 0.0143, 0.1434], ["P", 0.2537, 0.2781, 0.1088], ["O", 0.0271, 0.0525, 0.0482], ["O", 0.4558, 0.448, 0.7248], ["O", 0.7574, 0.1103, 0.4111], ["O", 0.6881, 0.2697, 0.045], ["O", 0.4894, 0.6208, 0.1949], ["O", 0.2436, 0.806, 0.7805], ["P", 0.4669, 0.2669, 0.3928], ["Be", 0.0436, 0.4199, 0.0808], ["O", 0.9472, 0.4473, 0.386], ["O", 0.2612, 0.9966, 0.8866], ["O", 0.5093, 0.2447, 0.5168], ["O", 0.9851, 0.7357, 0.1153], ["O", 0.8358, 0.6727, 0.4126], ["O", 0.7882, 0.7162, 0.2034], ["P", 0.0406, 0.009, 0.3739], ["O", 0.8328, 0.1224, 0.0868], ["O", 0.627, 0.1155, 0.1705], ["O", 0.3475, 0.3226, 0.4076], ["P", 0.4771, 0.9019, 0.1034], ["Be", 0.8831, 0.6942, 0.8824], ["O", 0.3686, 0.1385, 0.6393], ["O", 0.6357, 0.8039, 0.8592], ["Be", 0.3923, 0.9835, 0.9087], ["O", 0.5392, 0.3586, 0.9126], ["O", 0.7429, 0.318, 0.4646], ["O", 0.7435, 0.8809, 0.3521], ["O", 0.9851, 0.3718, 0.1911], ["O", 0.7595, 0.9493, 0.5625], ["Be", 0.3998, 0.3982, 0.9695], ["Be", 0.5569, 0.3688, 0.7619], ["O", 0.9053, 0.246, 0.3376], ["P", 0.9657, 0.3295, 0.8798], ["Be", 0.7397, 0.0222, 0.869], ["Be", 0.0426, 0.1734, 0.5366], ["Be", 0.2344, 0.1114, 0.6454], ["O", 0.4043, 0.5209, 0.0219], ["O", 0.9073, 0.1997, 0.5413], ["O", 0.8005, 0.7374, 0.9982], ["P", 0.8488, 0.7782, 0.1122], ["Be", 0.7749, 0.7621, 0.3282], ["O", 0.0545, 0.3862, 0.5573], ["O", 0.555, 0.3488, 0.345], ["P", 0.702, 0.1349, 0.0703], ["O", 0.5482, 0.2367, 0.7163], ["O", 0.1648, 0.4688, 0.396], ["O", 0.2266, 0.1529, 0.1187], ["O", 0.4667, 0.9351, 0.8116], ["O", 0.0899, 0.1173, 0.4276], ["Be", 0.9331, 0.1025, 0.9766], ["P", 0.9027, 0.3685, 0.2872], ["O", 0.9911, 0.0286, 0.2608], ["O", 0.3055, 0.397, 0.866], ["O", 0.9448, 0.9678, 0.6843], ["P", 0.6615, 0.975, 0.6439], ["O", 0.4376, 0.9932, 0.0243], ["O", 0.3697, 0.295, 0.0476], ["P", 0.9534, 0.6986, 0.4602], ["P", 0.9434, 0.9179, 0.7978], ["O", 0.3767, 0.8035, 0.0915], ["O", 0.6777, 0.4345, 0.7448], ["O", 0.5906, 0.8436, 0.0713], ["O", 0.5685, 0.0582, 0.5915], ["O", 0.5903, 0.449, 0.0989], ["O", 0.9323, 0.2073, 0.8962]]}, "run_times": ["r²SCAN and HSE06 on the channel's crystal in our DFT code (8 atoms): 8 s on 16 vCPUs (Intel Xeon).", "melt, quench and vibrations of the glass with PET-MAD, 6 runs (121 atoms): 2,097 to 3,179 s each on 4 vCPUs (AMD EPYC).", "r²SCAN relaxation of the glass in our DFT code, 6 runs (121 atoms): 246 to 462 s each on 16 vCPUs (Intel Xeon).", "levels of the glass in our DFT code, once with HSE06 and twice with dielectric-dependent PBE0, 6 runs (121 atoms): 298 to 713 s each on 16 vCPUs (Intel Xeon).", "melt and quench of the insulator on the channel with PET-MAD, 10 runs (290 atoms): 1,028 to 1,959 s each on 16 vCPUs (AMD EPYC, Intel Xeon).", "r²SCAN relaxation of the stack in our DFT code, 10 runs (386 atoms): 204 to 654 s each on 16 vCPUs (Intel Xeon)."]}